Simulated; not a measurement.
{"property": "capture of carriers at a defect's level", "host": "bixbyite Y₂O₃", "formula": "Y2O3", "space_group": "Ia-3", "defect": "Ca on a site of Y", "symbol": "Ca_Y", "level": "(+1/0)", "lies_on": "site 1 of Y's 2 kinds (6 O at a mean 2.28 Å in the crystal)", "series": ["Capture at the levels of Ca_Y in bixbyite Y₂O₃", "Capture at the (+1/0) level of Ca_Y in bixbyite Y₂O₃, alone and with a neighbouring defect", "Capture at the (+1/0) level of defects on a site of Y in bixbyite Y₂O₃", "Capture at the (+1/0) level of Ca on a cation's site, in several hosts"], "method": "Every value is calculated by DFT, and not measured, in our plane-wave PAW DFT code. Each is under its method's name: the screened hybrid HSE06; DD-r²SCAN, which is r²SCAN with a share of 1/ε∞ = 0.267 of unscreened exact exchange; the middle-range hybrid HISS; or plain r²SCAN, whose gap is too narrow. The cell has 160 sites, on r²SCAN's lattice, with one mean-value k-point and smooth cutoffs centred on 510 eV (HSE06 and HISS) and 540 eV (DD-r²SCAN and r²SCAN). Each charge's start came from a search of many sites, shapes and spins in r²SCAN and HSE06, on an earlier build. HSE06 relaxed those starts. To find two states that a downhill path joins, one charge's structure is then given the other charge and relaxed. Each method relaxed both states at those spins, and followed each along the line through the minima, with closed shells kept unpolarised. Lower electronic states were searched for at both minima's structures, and not at the other points. The points take a looser SCF tolerance than the default, which moved a test's energy by under 0.2 meV. Where the carrier leaves its orbital on the defect, the difference of the two curves is extended as a straight line. Levels have Kumagai and Oba's correction (Phys. Rev. B 89, 195205), and count from that method's own band edges. The ions beyond the cell are added, as a second vibration that a point charge displaces, to the relaxation energies, Huang–Rhys factors, light, barriers and cross-sections. Cross-sections follow Alkauskas, Yan and Van de Walle (Phys. Rev. B 90, 075202), on each method's anharmonic curves. All take HSE06's electron–phonon coupling with the bands within 26 meV of the edge, uncorrected for the cell's charge, and a point charge's Sommerfeld factor at HSE06's harmonic mean mass. That analysis is by our own code. There is no spin–orbit coupling, dispersion term, vibrational entropy or narrowing of the gap by vibrations.", "lab_check": {"result": "This kind missed most of the marks that were set before it was compared with measurements. Only its levels passed. The figures are HSE06's, mostly for Si, Ge and GaN, and no gate oxide or silicon nitride was checked.", "levels": "Passed in HSE06 and DD-r²SCAN, and missed in the other two. 55 of 57 were found, and missed by 0.13 eV on average (10% of the gap), and by up to 0.67. DD-r²SCAN's missed by 0.13, HISS's by 0.18 and r²SCAN's by 0.28. Differences within a host missed by 0.14 eV, which is 90% of their mean size, though those over 0.2 eV had the right sign in 93% of pairs. The only three in oxides (Ga₂O₃ and ZnO) were all about 0.4 eV too shallow (34 to 71% of their depth). HSE06's gaps of GaN and AlN are 8% too narrow, and the other hybrids' 5 to 16% too wide. Oxides' gaps may be further off.", "relaxation_energies": "Missed. 20 were too large by 0.17 eV on average (53% of the measured mean), as an offset and not a factor, and the other hybrids' were larger still. In GaN about 0.07 eV of that comes from how the measured ones are defined. Changes within a host were good to 28%, and those over 0.1 eV had the right sign in 96% of pairs. Ten phonon energies were 37% too low, largely as they leave out the ions beyond the cell.", "light": "Missed. All 16 energies were too low, by 0.45 eV on average (17%; DD-r²SCAN's missed by 12% and HISS's by 11%) and by up to 1.3 in ZnO, though changes over 0.2 eV within a host all had the right sign. Ten widths in GaN were within 11% on average, but their order was unreliable.", "cross_sections": "Missed badly. 30 of 44 got a value. The 16 that release under three times their relaxation energy were off by a median factor of 10, and by up to 10⁵. The other 14 were off by a median factor of about 6,000, and by up to 10¹⁰ or more, nearly all too low, as were all 7 at attractive centres.", "barriers": "Missed. The cross-sections' own had a value for only 11, which missed by 0.02 eV on average, or as much as their size. Of the 16 classical barriers on the curves, 8 were under 0.1 eV, and the rest were 0.12 to 2.3 eV. So a high barrier or a small cross-section here doesn't show that the real capture is slow."}, "known_error": "A random sample, of 69 levels of 25 defects, was repeated in HSE06 in a cell about twice as large, at one k-point. In gaps over 2 eV the levels moved by 0.3% of the gap on average, the relaxation energies by 1.5% of their mean and the barriers by 5% of theirs. In narrower gaps those were 1.3%, 7% and 27%, the last mostly in a few cases. Cross-sections typically moved under twofold, but at worst by over 10⁵ (in Ge). By the later, fuller set of those repeats, about one in nine distances between the minima, and one in seven Huang–Rhys factors, moved by 10% or more. Searching 26 crossings in all coordinates changed their barriers by about 20% of their mean, and lowered 5 by over 0.1 eV. In a small cell, VASP's HSE06 repeated 172 sums of the two relaxation energies to 0.3% of their mean in the wider gaps, and to 0.5% in the narrower. In one more it ended in another electronic state, and was 55% higher. A barrier that rests on an extended curve is rough. Searching 61 defects again, with three times the random moves, found a lower state at 7 of their 183 stable charges (4%).", "definitions": "Q is the mass-weighted distance along the straight line from the higher charge's minimum (x = 0) to the lower's (x = 1). A charge's relaxation energy is its energy at the other's structure above its own minimum. Its phonon energy is from the cell's curvature along Q about that minimum, and its Huang–Rhys factor counts the phonons in its relaxation. A barrier on the curves is the least classical energy at which the two states meet, with the carrier at its band's edge. Tunnelling or a crossing off the line can make a real activation energy far lower, and a repulsive centre's field adds to it. Marcus's is (released − λ)²/4λ, for the mean relaxation energy λ, where the two are within twofold. A capture is inverted if it releases more than the final charge's relaxation energy. Light's energies are vertical ones, between the level and that band's edge. They're given where they lie in the gap and both charges keep the carrier on the defect, and don't show that it glows. A width is at half height, for a Gaussian. It takes one vibration along the line for all those in the cell, and so is narrower than they would give wherever soft and stiff ones both take part. A cross-section is for direct capture by many phonons alone, into one final structure, and is the coefficient over √(3kT/m), with the density-of-states mass. It leaves out capture through excited or hydrogen-like states, other vibrations, Auger capture and light, so a real one can be far larger. The carrier is taken to be in its band, though many oxides trap holes by themselves. A host's atom between the sites, with an empty site beside it, has sometimes just swung aside by about 1 Å, with its bonds whole. A small v is a vacancy.", "notes_with_values_in_HSE06_unless_they_name_another_method": ["In this host HSE06 traps a hole with no defect, about 0.13 eV from its band's edge. So a defect binds one only by as much as its level is deeper than that.", "Some of these results are doubtful; see the notes after them."], "band_gap_eV": {"HSE06": 5.66, "DD-r²SCAN": 6.82, "HISS": 6.42, "r²SCAN": 4.67}, "level_above_valence_band_eV": {"HSE06": 0.38, "DD-r²SCAN": 1.11, "HISS": 0.9}, "distance_between_the_minima_u½Å": {"HSE06": 2.66, "DD-r²SCAN": 2.84, "HISS": 2.9}, "longest_move_of_an_atom_Å": {"HSE06": 0.15, "DD-r²SCAN": 0.16, "HISS": 0.16}, "part_of_each_relaxation_energy_from_ions_beyond_the_cell_eV": 0.29, "states": [{"charge": 1, "net_spin_μB": 2, "structure_in_HSE06": "One Ca lies on a 6-fold site of Y, with 6 O at 2.28 to 2.51 Å.", "relaxation_is_a_rough_one_from_an_extended_curve_in": "HSE06, DD-r²SCAN and HISS", "relaxation_energy_eV": {"HSE06": 1.0, "DD-r²SCAN": 1.21, "HISS": 1.3}, "phonon_energy_meV": {"HSE06": 29, "DD-r²SCAN": 31, "HISS": 32}, "Huang_Rhys_factor": {"HSE06": 28.0, "DD-r²SCAN": 33.0, "HISS": 36.0}}, {"charge": 0, "net_spin_μB": 1, "structure_in_HSE06": "One Ca lies on a 6-fold site of Y, with 6 O at 2.29 to 2.52 Å.", "relaxation_energy_eV": {"HSE06": 1.19, "DD-r²SCAN": 1.4, "HISS": 1.46}, "phonon_energy_meV": {"HSE06": 35, "DD-r²SCAN": 36, "HISS": 36}, "Huang_Rhys_factor": {"HSE06": 29.0, "DD-r²SCAN": 35.0, "HISS": 36.0}}], "electron_capture": {"reaction": "Ca_Y(+1) + e⁻ → Ca_Y(0)", "centre": "attractive", "energy_released_eV": {"HSE06": 5.28, "DD-r²SCAN": 5.7, "HISS": 5.52}, "barrier_rests_on_an_extended_curve_in": "HSE06, DD-r²SCAN and HISS", "barrier_on_the_curves_eV": {"HSE06": "over 2.5", "DD-r²SCAN": "over 2.5", "HISS": "over 2.5"}, "Marcus's_barrier_eV": {"HSE06": "over 2.5", "DD-r²SCAN": "over 2.5", "HISS": "over 2.5"}, "emitted_light_eV": {"HSE06": 4.09, "DD-r²SCAN": 4.3, "HISS": 4.06}, "its_width_at_0_K_eV": {"DD-r²SCAN": 0.57, "HISS": 0.58}, "no_cross_section": "No usable electron–phonon coupling was obtained."}, "hole_capture": {"reaction": "Ca_Y(0) + h⁺ → Ca_Y(+1)", "centre": "neutral", "energy_released_eV": {"HSE06": 0.38, "DD-r²SCAN": 1.11, "HISS": 0.9}, "barrier_rests_on_an_extended_curve_in": "HSE06, DD-r²SCAN and HISS", "barrier_on_the_curves_eV": {"DD-r²SCAN": 0.0, "HISS": 0.04}, "Marcus's_barrier_eV": {"HSE06": 0.12, "DD-r²SCAN": 0.01, "HISS": 0.04}, "absorbed_light_that_frees_the_carrier_eV": {"HSE06": 1.57, "DD-r²SCAN": 2.52, "HISS": 2.36}, "doubts_on_the_cross_section": "The coupling was taken at a minimum beyond the stretch over which the curves follow one orbital, so it may be another orbital's.", "direct_multiphonon_cross_section_at_300_K_cm²": {"HSE06": 1.4e-16, "DD-r²SCAN": 7.7e-15, "HISS": 2.2e-15}, "its_range_among_the_hybrids_in_decades": 1.7, "in_HSE06": {"coupling_eV_per_u½Å": 0.014, "coupling_taken_at": "Ca_Y(+1)", "Sommerfeld_factor_at_300_K": 1.0, "coefficient_at_300_K_cm³_per_s": 9.8e-10, "cross_section_cm²": {"150 K": 4.8e-17, "450 K": 2.6e-16}, "its_activation_energy_near_300_K_eV": 0.04}}, "agreement_between_methods": {"the_level_lies": {"in the gap's lower half": "HSE06, DD-r²SCAN and HISS"}, "the_lower_barrier_on_the_curves_is": {"the hole's": "HSE06, DD-r²SCAN and HISS"}, "the_electron's_capture_is": {"inverted": "HSE06, DD-r²SCAN and HISS"}, "the_hole's_capture_is": {"not inverted": "HSE06, DD-r²SCAN and HISS"}, "range_of_λ_among_the_hybrids_as_percent_of_its_mean": 23}, "atoms_in_HSE06": {"orbital_that_takes_the_carrier": "By Löwdin's projections at x = 0.5 and one k-point, which can make like atoms differ, it has 56% on O6 (mostly p), 8% on O9 (mostly p) and 8% on O7 (mostly p), and 5% on the half of the atoms that is furthest from the defect.", "bonds_and_near_distances_that_change_most_Å_from_+1_to_0": ["Y1–O6 2.545 → 2.304", "Ca1–O6 2.510 → 2.357", "Y3–O11 2.247 → 2.353", "O10–Y1 2.161 → 2.261", "Y2–O6 2.320 → 2.225", "Y3–O6 2.311 → 2.216"], "columns": "atom | place at x = 0, in Å from the defect's middle | move to x = 1, in Å | moments at x = 0 and 1, in μB | Bader charges likewise", "nearest_atoms": ["Ca1 | 0.00 0.00 0.00 | 0.08 -0.06 -0.01 | 0.02 0.01 | 1.60 1.59", "O1 | -1.26 -1.17 -1.49 | -0.02 0.00 0.01 | 0.00 0.00 | -1.48 -1.48", "O2 | -1.39 1.38 1.18 | 0.02 0.00 0.00 | 0.02 0.02 | -1.48 -1.48", "O3 | -0.95 -1.57 1.45 | -0.01 -0.01 0.01 | 0.00 0.00 | -1.49 -1.49", "O4 | 1.27 1.46 -1.34 | -0.01 0.04 0.00 | 0.03 0.00 | -1.48 -1.49", "O5 | 1.49 1.00 1.73 | 0.03 0.03 0.01 | 0.75 0.74 | -0.95 -0.95", "O6 | 1.80 -1.42 -1.02 | -0.12 -0.05 -0.02 | 0.74 0.00 | -0.95 -1.49", "Y1 | 0.05 -2.74 -2.29 | 0.10 0.04 0.06 | 0.01 0.00 | 2.22 2.23", "Y2 | 2.50 0.04 -2.68 | -0.06 -0.10 0.10 | 0.00 0.00 | 2.23 2.23", "Y3 | 2.85 -3.14 0.11 | -0.07 0.09 -0.06 | 0.00 0.00 | 2.23 2.23", "O7 | 1.21 -1.53 -3.79 | -0.03 -0.02 -0.09 | 0.06 0.00 | -1.46 -1.49", "O8 | 3.93 -1.44 1.09 | 0.04 0.00 0.03 | 0.04 0.00 | -1.47 -1.49", "O9 | 1.53 -4.22 -1.43 | 0.00 -0.12 0.01 | 0.06 0.00 | -1.46 -1.49", "O10 | -0.92 -3.87 -3.86 | 0.02 -0.01 0.01 | 0.01 0.00 | -1.47 -1.49", "O11 | 4.08 -4.33 1.57 | -0.01 0.01 -0.01 | 0.00 0.00 | -1.48 -1.49"]}, "curves_in_HSE06": {"columns": "x | Q in u½Å | the cell's energy in eV above its own minimum, of Ca_Y(+1) | of Ca_Y(0). Brackets mark a point that the curve leaves out, as one charge's electrons are changing their state there or before it, and a dash one that wasn't obtained.", "points": ["-1.82 | -4.85 | 2.601 | –", "-1.34 | -3.57 | 1.401 | –", "-0.88 | -2.35 | 0.604 | –", "-0.45 | -1.19 | 0.153 | (1.179)", "0.00 | 0.00 | 0.000 | (0.894)", "0.25 | 0.67 | 0.044 | 0.553", "0.50 | 1.33 | 0.165 | 0.252", "0.75 | 2.00 | (0.327) | 0.064", "1.00 | 2.66 | (0.420) | 0.000", "1.37 | 3.65 | (0.573) | 0.151", "1.73 | 4.61 | (1.020) | 0.616", "2.09 | 5.56 | – | 1.418", "2.45 | 6.51 | – | 2.622"]}, "host_crystal": {"primitive_cell_Å": ["5.3045 5.3045 5.3045", "5.3045 -5.3045 -5.3045", "-5.3045 5.3045 -5.3045"], "supercell_matrix": [[-1, 1, 0], [0, -1, 1], [1, 2, 1]], "nearest_image_Å": 15, "means_over_directions_in_r²SCAN": {"optical_permittivity": 3.75, "static_permittivity": 12.8, "mean_longitudinal_optical_phonon_meV": 74}, "masses_of_one_band_and_valley_in_HSE06": {"electron": {"density_of_states": 0.52, "harmonic_mean": 0.52}, "hole": {"density_of_states": 2.9, "harmonic_mean": 2.5}}}, "notes_on_the_results": {"notes_with_values_in_HSE06_unless_they_name_another_method": ["The search for starts, in HSE06 or r²SCAN, met a state well under its own lowest Ca_Y(+1), at this charge or another, in which the host had rearranged further or another defect had formed. That state wasn't taken as a start.", "The search for starts, in HSE06 or r²SCAN, met a state well under its own lowest Ca_Y(0), at this charge or another, in which the host had rearranged further or another defect had formed. That state wasn't taken as a start.", "In HSE06 the carrier changes its orbital on the defect between the minima. The curves keep to one orbital, so barriers beyond that change are less sure.", "In r²SCAN a carrier spread over the cell on relaxing, so there are no values.", "With no defect, this host traps two holes in HSE06 as an O–O bond, and this level is little deeper than that, if at all. "]}, "run_times": ["HSE06 relaxation and search for lower electronic states in our DFT code, 3 runs (160 atoms): 45 to 57 s each on one H100.", "HSE06 in our DFT code: both charges' relaxations, the points of both curves, and the searches for lower electronic states (160 atoms): 331 s on one H100.", "HSE06 relaxation of the perfect supercell, and band edges in the primitive cell, in our DFT code (160 atoms): 20 s on one H200.", "HSE06 electron–phonon couplings with the band edges in our DFT code (160 atoms): 251 s on one H100.", "DD-r²SCAN in our DFT code: both charges' relaxations, the points of both curves, and the searches for lower electronic states (160 atoms): 558 s on one H100.", "DD-r²SCAN relaxation of the perfect supercell, and band edges in the primitive cell, in our DFT code (160 atoms): 20 s on one H200.", "HISS in our DFT code: both charges' relaxations, the points of both curves, and the searches for lower electronic states (160 atoms): 427 s on one H100.", "HISS relaxation of the perfect supercell, and band edges in the primitive cell, in our DFT code (160 atoms): 37 s on one H200.", "r²SCAN in our DFT code: both charges' relaxations, the points of both curves, and the searches for lower electronic states (160 atoms): 1,588 s on 32 vCPUs (AMD EPYC 9755).", "r²SCAN relaxation of the perfect supercell, and band edges in the primitive cell, in our DFT code (160 atoms): 18 s on 32 vCPUs (AMD EPYC)."]}